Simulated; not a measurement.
{"formula": "C22H15Cl2O6P", "space_group": "P1", "property": "orbital make-up of the electronic states", "method": {"name": "r²SCAN+rVV10, with Löwdin's projections of the states", "program": "our DFT code", "known_error": "In our tests on 61 crystals, our DFT code and VASP agreed within 0.05 eV on a centre and 1 point on a share nine times in ten, but another choice of orbitals often changes a share by 10 to 60% of itself, and typically moves a centre by 0.1 eV, or by 0.3 for an early metal's d and 0.7 for a metal's p."}, "notes": ["Our DFT code projects the states on free atoms' orbitals, made orthogonal by Löwdin's method, and our own script averages over energy, so counts and shares are approximate.", "A shell's centre is the mean energy of the middle 80% of its filled states, over all its element's atoms, and its marks are the means around their 10% and 90% points. Its count includes its share of the bonds, so a formally empty shell has one too.", "What a shell has below the lowest energy that is counted, as in the 2s bands of N, O and F, is left out, so its count can be short.", "Energies are from the valence-band top, and states are counted down to −12 eV. A shell may have gaps between its marks, so its centre is a mean and needn't be a level. Weight in a distant band can pull a mark far out, and the centre too.", "The shares of the highest filled and the lowest empty state are means over any states that are degenerate with them. Those within 0.3 eV can differ, since a flatter band nearby can outweigh that state.", "The rest of the states lies in shells that aren't named, such as most elements' outer s, or in no orbital, as between the atoms.", "The remaining notes are on the crystal's structure and ground state.", "In a crystal of molecules, the gap in r²SCAN+rVV10 was typically 35 to 45% narrower than by G₀W₀ in our tests."], "values": {"filled_shells": {"C 2p": {"electrons_per_atom": 2.7, "centre_eV": -4.21, "lower_mark_eV": -9.1, "upper_mark_eV": -0.5}, "H 1s": {"electrons_per_atom": 0.7, "centre_eV": -5.21, "lower_mark_eV": -9.7, "upper_mark_eV": -2.3}, "P 3p": {"electrons_per_atom": 2.0, "centre_eV": -5.74, "lower_mark_eV": -9.5, "upper_mark_eV": -2.2}, "O 2p": {"electrons_per_atom": 4.7, "centre_eV": -3.3, "lower_mark_eV": -7.8, "upper_mark_eV": -0.5}, "Cl 3p": {"electrons_per_atom": 5.1, "centre_eV": -1.86, "lower_mark_eV": -4.9, "upper_mark_eV": -0.5}}, "shares_within_0.3_eV_of_the_valence_band_top_percent": {"C 2p": 65, "O 2p": 24, "Cl 3p": 9, "H 1s": 1, "the rest": 1}, "shares_within_0.3_eV_of_the_conduction_band_bottom_percent": {"C 2p": 77, "O 2p": 15, "P 3p": 2, "the rest": 6}, "shares_of_the_highest_filled_state_percent": {"C 2p": 54, "O 2p": 33, "Cl 3p": 10, "H 1s": 1, "the rest": 2}, "shares_of_the_lowest_empty_state_percent": {"C 2p": 77, "O 2p": 13, "P 3p": 2, "the rest": 7}}, "structure": {"cell": {"a": 7.817, "b": 8.312, "c": 9.404, "alpha": 97.98, "beta": 110.21, "gamma": 111.32}, "sites": [["C", "1a", 0, 0, 0], ["C", "1a", 0.0001, 0.6453, 0.2061], ["C", "1a", 0.0702, 0.2239, 0.7336], ["C", "1a", 0.1172, 0.358, 0.8674], ["C", "1a", 0.1284, 0.1356, 0.4945], ["C", "1a", 0.168, 0.2722, 0.6354], ["C", "1a", 0.2582, 0.5357, 0.9032], ["C", "1a", 0.3094, 0.451, 0.6723], ["C", "1a", 0.3547, 0.5819, 0.8055], ["C", "1a", 0.45, 0.0469, 0.8492], ["C", "1a", 0.533, 0.0388, 0.0035], ["C", "1a", 0.5428, 0.0376, 0.748], ["C", "1a", 0.5673, 0.5421, 0.3384], ["C", "1a", 0.5999, 0.8625, 0.398], ["C", "1a", 0.6339, 0.4199, 0.3954], ["C", "1a", 0.6499, 0.7158, 0.4399], ["C", "1a", 0.7143, 0.0238, 0.061], ["C", "1a", 0.7221, 0.02, 0.8046], ["C", "1a", 0.7801, 0.4721, 0.5509], ["C", "1a", 0.7971, 0.7686, 0.5952], ["C", "1a", 0.8077, 0.015, 0.9604], ["C", "1a", 0.8636, 0.6467, 0.6525], ["H", "1a", 0.0421, 0.3266, 0.9445], ["H", "1a", 0.1292, 0.7441, 0.1972], ["H", "1a", 0.1559, 0.1112, 0.2978], ["H", "1a", 0.2937, 0.6374, 1.0084], ["H", "1a", 0.3092, 0.0586, 0.8069], ["H", "1a", 0.3841, 0.4849, 0.5954], ["H", "1a", 0.4659, 0.7192, 0.8334], ["H", "1a", 0.4535, 0.5045, 0.2182], ["H", "1a", 0.4537, 0.0405, 0.0778], ["H", "1a", 0.4758, 0.0424, 0.6278], ["H", "1a", 0.5715, 0.2828, 0.3196], ["H", "1a", 0.7797, 0.0159, 0.1803], ["H", "1a", 0.8304, 0.3752, 0.5933], ["H", "1a", 0.9779, 0.6855, 0.7723], ["H", "1a", 0.9546, 0.7061, 0.2873], ["P", "1a", 0.8689, 0, 0.6974], ["O", "1a", 0.0427, 0.9728, 0.4733], ["O", "1a", 0.0434, 0.9859, 0.8773], ["O", "1a", 0.1137, 0.0021, 0.1293], ["O", "1a", 0.1955, 0.207, 0.3966], ["O", "1a", 0.4804, 0.8556, 0.2715], ["O", "1a", 0.7084, 0.0152, 0.5221], ["Cl", "1a", 0.0702, 0.4815, 0.2775], ["Cl", "1a", 0.7915, 0.5471, 0.0136]], "relaxed_in": "r²SCAN+rVV10", "starting_structure": "a measured one from the Crystallography Open Database"}, "ground_state": {"method": "r²SCAN+rVV10", "program": "our DFT code", "energy_above_hull_meV_per_atom": 253, "magnetic_order": "none"}, "notes_on_the_results": {"notes": ["The remaining notes are on the crystal's structure and ground state.", "Its volume ends 5% smaller than in the measured structure from which it began. The calculation leaves out thermal and zero-point expansion."]}, "run_times": {"this_property": ["Our DFT code, r²SCAN+rVV10 single point with density of states (46 atoms, 48 k-points, 504-point k-mesh for the density of states): 4.2 min on 16 vCPUs (AMD EPYC)."]}}